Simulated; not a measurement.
{"formula": "La4SiSe2S", "space_group": "P2/m", "property": "plasma frequency and Fermi velocity", "method": {"name": "r²SCAN+rVV10", "program": "The DFT code and BoltzTraP2 26.3.1", "known_error": "In our tests on 28 metals, its plasma frequencies missed the measured ones by 13% in the median and were mostly too high, most of all in the magnets Fe and FeSn, at 1.7 and 2.6 times the measured."}, "notes": ["BoltzTraP2 interpolated the bands from 5244 irreducible k-points. The sums over the Fermi surface are at 300 K, without spin–orbit coupling. The plasma frequency is Drude's, unscreened. All electrons are taken to have one mean free path λ, which isn't calculated. Correlations that make electrons heavier are left out."], "values": {"plasma_frequency_eV": 3.71, "rms_fermi_velocity_1e5_m_per_s": 6.05, "resistivity_times_mean_free_path_1e-16_ohm_m2": 22.6, "lowest_plasma_frequency_eV": 3.5, "highest_plasma_frequency_eV": 3.95, "resistivity_times_mean_free_path_along_best_axis_1e-16_ohm_m2": 20.6, "resistivity_times_mean_free_path_along_worst_axis_1e-16_ohm_m2": 24.6}, "structure": {"cell": {"a": 7.403, "b": 4.294, "c": 7.492, "beta": 109.34}, "sites": [["La", "2m", 0.2522, 0, 0.7627], ["La", "2n", 0.2457, 0.5, 0.239], ["Si", "1a", 0, 0, 0], ["Se", "1f", 0, 0.5, 0.5], ["Se", "1g", 0.5, 0, 0.5], ["S", "1e", 0.5, 0.5, 0]], "relaxed_in": "r²SCAN+rVV10", "starting_structure": "a calculated one from the Alexandria database"}, "ground_state": {"method": "r²SCAN+rVV10", "program": "dft", "energy_above_hull_meV_per_atom": 10, "magnetic_order": "none"}, "notes_on_the_results": {"notes": ["The plasma frequency is 3.95 eV along a, 3.65 along b and 3.50 normal to the ab plane, with a root mean square of 3.71. On their own k-mesh, these sums have 0.40 states per eV and atom at the Fermi level.", "The resistivity times λ is 20.6 × 10⁻¹⁶ Ω m² at 3° from a, 22.9 along b and 24.6 at 3° from the normal to the ab plane, with a harmonic mean of 22.6."]}, "run_times": {"this_property": ["r²SCAN+rVV10 single point with band energies, 11 runs (8 atoms, 224 k-points): from 12 s (bands at 320 k-points) to 35 s (bands at 1,748 k-points) on 16 vCPUs, summing to 5.1 min.", "BoltzTraP2, band interpolation and Boltzmann transport, 4 runs (8 atoms): from 3 s (3 bands, 100 irreducible k-points) to 17 s (4 bands, 1,808 irreducible k-points) on 4 vCPUs (AMD EPYC), summing to 29 s.", "BoltzTraP2, band interpolation and Boltzmann transport (8 atoms, 4 bands, 5,244 irreducible k-points): 77 s on 32 vCPUs (AMD EPYC).", "Together these used 2.1 vCPU-hours."]}}